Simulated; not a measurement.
{"formula": "TmPt2", "space_group": "Fd-3m", "property": "relaxed structure and ground state", "method": {"name": "LDA", "program": "our DFT code", "in_general": "The crystal is relaxed with density functional theory in our DFT code, a plane-wave PAW code, using LDA, the local density approximation, with spin. DFT starts from a learned potential's guess (PET-MAD or PET-OMat) where that lies near the starting structure, and from the starting structure too where the guess goes far. A few collinear magnetic orders are tried wherever a moment survives, and the relaxation keeps the starting symmetry unless such an order lowers it. All this is at 0 K, for perfectly ordered crystals, without zero-point energy, spin–orbit coupling, a Hubbard U or long-range dispersion forces.", "caveats": ["Holding 4f in the core can leave false steps in formation energy against La and Lu, which keep it in the valence. We haven't measured them in LDA. A frozen 4f shell overstates the lanthanides' contraction. In our r²SCAN tests against measured cells, insulators' volumes were typically 2% too large with Pr or Nd and 1 to 2% too small with Dy to Tm, against 0.5% too large with Y, La or Lu.", "Its PAW files were made for PBE, and in tests two programs' LDA formation energies typically differed by 0.01 eV per atom, and by 0.02 in oxides.", "Our PAW files hold the 4f electrons of Tm in the core, as those of a trivalent ion, so its 4f moments and levels are left out unless a method treats that shell by name."]}, "notes": ["Tm is calculated as trivalent, with its 4f electrons held in the core, so their moment and levels are left out. Its PAW file is pslibrary's, regenerated by Quantum ESPRESSO 7.5's atomic code with an added f projector that was set by agreement with VASP.", "Holding 4f in the core can leave false steps in formation energy against La and Lu, which keep it in the valence. We haven't measured them in LDA. A frozen 4f shell overstates the lanthanides' contraction. In our r²SCAN tests against measured cells, insulators' volumes were typically 2% too large with Pr or Nd and 1 to 2% too small with Dy to Tm, against 0.5% too large with Y, La or Lu."], "values": {"volume_Å3_per_atom": 17.45, "density_g_per_cm3": 17.73, "formation_energy_eV_per_atom": -1.145, "band_gap_eV": 0.0, "magnetic_order_without_4f_moments": "none"}, "structure": {"origin_choice": 2, "cell": {"a": 7.482}, "sites": [["Tm", "8a", 0.125, 0.125, 0.125], ["Pt", "16d", 0.5, 0.5, 0.5]], "relaxed_in": "LDA", "starting_structure": "a measured one from the Crystallography Open Database", "before_relaxation": {"space_group": "Fd-3m", "origin_choice": 2, "cell": {"a": 7.556}, "sites": [["Tm", "8a", 0.125, 0.125, 0.125], ["Pt", "16d", 0.5, 0.5, 0.5]]}}, "measured": ["Measured at an unlisted temperature: a = 7.556 Å (Moriarty et al., Acta Crystallographica 21, 840, 1966; COD 2310232). The relaxed volume is 2.9% smaller."], "notes_on_the_results": {"notes": ["Relaxed TmPt₂: space group Fd-3m, 6 atoms in the primitive cell, 17.45 Å³ per atom, 17.73 g/cm³", "Neighbours: Tm has 12 Pt at 3.10 Å and 4 Tm at 3.24 Å. Pt has 6 Pt at 2.65 Å and 6 Tm at 3.10 Å [icosahedron].", "Formation energy: −1.145 eV per atom, from hcp Tm (space group P6_3/mmc) and fcc Pt (space group Fm-3m).", "Magnetism: no moments. No lower state came from starting with parallel spins. Tm's 4f moment is left out, since its 4f electrons are held in the core.", "Band gap (LDA): none, so it is a metal. The density of states at the Fermi level, averaged over about 0.1 eV, is 0.61 per eV per atom."]}, "run_times": {"this_calculation": ["Our DFT code, LDA single point, 5 runs (6 atoms): from 4 s (7×7×7 k-mesh, light settings) to 7 s (7×7×7 k-mesh, spin-polarised, light settings) on 4 vCPUs (Intel Xeon), summing to 29 s.", "Our DFT code, LDA relaxation (6 atoms, 7×7×7 k-mesh, 4 steps): 11 s on 4 vCPUs (Intel Xeon).", "Our DFT code, LDA single point with band energies (6 atoms, 432 k-points, bands at 83 k-points): 9 s on 4 vCPUs (Intel Xeon).", "Together these used 3.3 vCPU-minutes."]}}